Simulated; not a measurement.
{"formula": "YCo2In5", "space_group": "Immm", "property": "altermagnetism and spin splitting", "method": {"name": "r²SCAN", "program": "dft", "known_error": "Its classing of a given order agreed with a second analysis for all 137 antiferromagnets in our tests, so it is as sure as the calculated order and structure."}, "notes": ["The remaining notes are on the crystal's structure and ground state.", "r²SCAN puts the magnetic metals Cr, Fe and Co too low in energy beside many of their compounds, so one that has been made can seem unstable, most of all where that element is among its competing phases."], "caution": "The crystal's structure or ground state is in some doubt; see the notes after the results.", "values": {"is_altermagnet": false, "largest_spin_moment_within_a_sphere_μB": 1.35}, "structure": {"cell": {"a": 4.093, "b": 7.887, "c": 10.413}, "sites": [["Y", "2a", 0, 0, 0], ["Co", "4j", 0.5, 0, 0.2483], ["In", "2d", 0.5, 0, 0.5], ["In", "8l", 0, 0.1992, 0.3472]], "relaxed_in": "r²SCAN", "starting_structure": "a guess, made by putting other elements into a known structure and scaling its cell"}, "ground_state": {"method": "r²SCAN", "program": "dft", "energy_above_hull_meV_per_atom": 197, "magnetic_order": "antiferromagnetic"}, "notes_on_the_results": {"notes": ["In the calculated order, spins are parallel out to 4.09 Å, and opposed in all of the Co–Co pairs at 4.44 Å and in none at 5.17 Å. The real crystal's pattern can be another.", "It isn't an altermagnet, since a translation takes one spin's atoms to the other's, which makes the two spins' bands the same at every k-point. None of the orders that were searched is one.", "The remaining notes are on the crystal's structure and ground state.", "Only some starts reach its moments, and DFT often gives such a metal moments that the real one lacks, so this one's may not be real."]}}